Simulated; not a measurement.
{"formula": "ZnInGaO4", "crystal": "ordered InGaZnO4", "space_group": "R3m", "property": "how much a point defect lowers the lattice thermal conductivity", "of": {"defect": "Co on Zn's site", "site": "3a (0, 0, -0.0004)", "charge": 0, "unpaired_electrons": 3, "guest's_distance_from_that_site_in_r²SCAN_Å": 0.06, "masses_amu": {"Co": 58.9, "Zn": 65.4}, "1e20_per_cm3_as_percent_of_the_atoms": 0.12}, "series": ["Defects on Zn's site in ordered InGaZnO4, at a charge of 0, as scatterers of heat", "Co on Zn's site in ordered InGaZnO4, at each charge, as a scatterer of heat", "Co on Zn's site in different crystals, at a charge of 0, as a scatterer of heat"], "method": {"programs": "VASP 6.6.1 for the forces, phono3py 4.13 for three-phonon scattering and the Boltzmann equation, FourPhonon 1.3 for four-phonon scattering, and our own scripts for the sum over the three lowest branches, isotope scattering (by Tamura's formula), relaxations, force constants and T-matrix", "steps": ["The defect's spin and starting structure were taken from a separate search of ours in VASP, among several structures. By that search's energies in r²SCAN, set against HSE06's band edges, this is its stable charge for Fermi levels from 1.97 to 3.03 eV above the valence-band top, in a gap of 3.03 eV.", "It was relaxed in r²SCAN in supercells of 63 and 175 sites, and from r²SCAN's structure in HSE06 and in PBEsol in 63, each at that method's own lattice constants, with its spin held. Its distances and stretching constants are given for the large supercell in r²SCAN, and for the small one in the other two. ", "In each of those, force constants were calculated for the guest and its first neighbours, and for any far-moved or spin-bearing atoms and their neighbours, by moves of ±0.02 Å, with symmetry used for equivalent atoms. In r²SCAN's small supercell that was done for the nearest 15 atoms, out to about the second neighbours, and every method takes the outer ones' part from there. HSE06 and PBEsol take the change from the small supercell to the large one from r²SCAN. Further out, to about 9 Å, the change in the force constants comes from the defect's strain and the pure crystal's third-order constants.", "Each phonon's rate of scattering is the T-matrix's, which holds to all orders for one defect in an endless crystal (after Mingo and others, 2010). It's averaged over the defect's orientations, multiplied by the concentration, and added to the phonon's other rates. A rate that is given for a frequency is a weighted mean over the phonons within about 12% of it, each scaled to it as the fourth power (or within about 20% and as the square, for the pure crystal's). So near a sharp resonance it can be far from the rate at that very frequency. Mass and bonds interfere, so their separate parts don't add up to the whole. A resonance here is a frequency at which one scattering channel's phase shift rises through an odd multiple of π/2, where that channel scatters as strongly as it can. It may be sharp or very broad, and is counted only if the shift goes on by at least 0.1π before it falls back. The shifts are found with the crystal's spectrum smoothed over about 0.2% of its highest frequency, so a resonance that needs a sharper feature of that spectrum, such as a flat band's edge, isn't counted. In 200 tests on coarser grids of frequencies and wavevectors, 96% gave the same result within 3%. In the others the lowest resonance moved by up to 60%, or was found on only one grid.", "The pure crystal was relaxed in each method, at 0 K and with no thermal expansion. HSE06's was relaxed in r²SCAN with the hybrid's change in the forces and stress added, as found in a supercell of 63 atoms.", "Its harmonic force constants come from moving each atom by ±0.02 Å, in r²SCAN in a supercell of 224 atoms. HSE06's and PBEsol's are those, plus the method's own difference from r²SCAN in 63 atoms. Each supercell has one k-point, away from Γ, and a cutoff of 420 eV. The dipoles' long-range part has VASP's Born charges in PBEsol, and the electronic permittivity in r²SCAN from our DFT code. It's multiplied by 1.07 in HSE06 and 0.89 in PBEsol, as fitted to their distant force constants.", "Its third- and fourth-order constants were fitted to the forces in small, randomly shaken supercells, in r²SCAN and in PBEsol. HSE06 has no fit of its own. It takes r²SCAN's, with the third order multiplied by 0.97, the ratio of the two methods' cubic forces in one shaken supercell.", "The conductivity is the lattice's alone, with three-phonon, four-phonon and natural isotope scattering, and is a mean over directions unless one is named. Relaxation times were summed over a mesh of 4,761 wavevectors, except in the three lowest branches, which our own script summed over 6,000 distinct ones that crowd towards Γ. There the three- and four-phonon rates are interpolated, with the three-phonon ones near Γ calculated on meshes two and four times as fine. For longer waves than were calculated, both are taken to fall as the square of the frequency. What the full solution of the Boltzmann equation adds to the relaxation times' result was taken from a mesh of 729 wavevectors, and the tunnelling between branches was added."], "known_error": "This method missed our pass mark against measurements at 300 K. For 11 impurities that give few free carriers, r²SCAN's added thermal resistivity is typically off by a factor of 1.6, either way, where the mark was 1.5. The worst three are off by 2.5 to 3, and the conductivity itself typically by 22%. Of 21 pairs of their samples that differ clearly, 15 are in the right order. A twelfth impurity gave no result. No oxide is in that check. The change in the force constants is cut off beyond the nearest atoms, in every method alike. Against r²SCAN's own forces for a frozen sound wave, on ten dopants, that put the bonds' part of the scattering off by about 10% in the middle of the acoustic band, and by a typical factor of 1.5 (2.7 at worst) at the lowest frequencies tested, either way. Against published calculations of 12 defects, r²SCAN's added resistivity is within 40% for nine. For three shallow dopants it's about two to four times smaller than theirs, which we haven't explained."}, "results": {"r²SCAN": {"mean_conductivity_at_300_K_W_per_m_K": {"pure": 24.6, "1e17 per cm³": 24.6, "1e18 per cm³": 24.6, "1e19 per cm³": 24.6, "1e20 per cm³": 24.4, "1e21 per cm³": 22.9}, "defects_per_cm3_that_lower_it_by": {"a tenth": "over 1e21", "half": "over 1e21"}, "with_1e20_defects_per_cm3": {"fall_at_300_K_percent": 0.9, "added_thermal_resistivity_at_300_K_m_K_per_kW": 0.37, "conductivity_at_300_K_with_part_of_the_scattering_W_per_m_K": {"the change of mass alone": 24.6, "the change of the bonds alone": 24.5}, "other_conductivities_W_per_m_K": {"across c, at 300 K": {"pure": 27.8, "with_defects": 27.6}, "along c, at 300 K": {"pure": 18.2, "with_defects": 18.1}, "at 200 K": {"pure": 43.5, "with_defects": 42.9}, "at 400 K": {"pure": 17.2, "with_defects": 17.1}, "at 600 K": {"pure": 10.6, "with_defects": 10.6}, "with boundaries that limit free paths to 20 nm, at 300 K": {"pure": 5.76, "with_defects": 5.71}, "with boundaries that limit free paths to 100 nm, at 300 K": {"pure": 10.4, "with_defects": 10.3}, "with boundaries that limit free paths to 1000 nm, at 300 K": {"pure": 17.0, "with_defects": 16.8}}, "below_which_half_of_the_heat_is_carried_by_relaxation_times_at_300_K": {"frequency_THz": {"pure": 1.7}, "free_path_nm": {"pure": 180}}, "mean_scattering_rates_of_phonons_at_300_K_per_ns": {"0.5 THz": {"by_the_defects": 0.0004, "by_their_mass_alone": 5.2e-05, "by_their_bonds_alone": 0.00035, "in_the_pure_crystal": 1.8}, "1 THz": {"by_the_defects": 0.0074, "by_their_mass_alone": 0.00092, "by_their_bonds_alone": 0.0062, "in_the_pure_crystal": 8.0}, "1.5 THz": {"by_the_defects": 0.047, "by_their_mass_alone": 0.0056, "by_their_bonds_alone": 0.037, "in_the_pure_crystal": 21}, "2 THz": {"by_the_defects": 0.17, "by_their_mass_alone": 0.022, "by_their_bonds_alone": 0.13, "in_the_pure_crystal": 37}, "3 THz": {"by_the_defects": 6.1, "by_their_mass_alone": 0.29, "by_their_bonds_alone": 5.1, "in_the_pure_crystal": 130}, "4 THz": {"by_the_defects": 4.4, "by_their_mass_alone": 1.2, "by_their_bonds_alone": 2.6, "in_the_pure_crystal": 170}}}, "lowest_resonance": "none up to 6.1 THz, below which over 90% of the pure crystal's heat is carried", "the_guest's_neighbours": [{"to": "3 O", "distance_Å": 2.0, "stretching_constant_eV_per_Å2": 5.3}, {"to": "1 O", "distance_Å": 2.0, "stretching_constant_eV_per_Å2": 4.6}, {"to": "1 O", "distance_Å": 2.38, "stretching_constant_eV_per_Å2": -0.6}], "Zn's_neighbours_in_the_pure_crystal": [{"to": "1 O", "distance_Å": 1.97, "stretching_constant_eV_per_Å2": 5.5}, {"to": "3 O", "distance_Å": 2.0, "stretching_constant_eV_per_Å2": 4.9}, {"to": "1 O", "distance_Å": 2.52, "stretching_constant_eV_per_Å2": -0.7}], "principal_stiffnesses_against_moving_that_atom_alone_eV_per_Å2": {"Co": [10.9, 11.9, 11.9], "Zn in the pure crystal": [10.4, 10.4, 11.0]}}, "HSE06": {"mean_conductivity_at_300_K_W_per_m_K": {"pure": 25.5, "1e17 per cm³": 25.5, "1e18 per cm³": 25.5, "1e19 per cm³": 25.5, "1e20 per cm³": 25.3, "1e21 per cm³": 23.9}, "defects_per_cm3_that_lower_it_by": {"a tenth": "over 1e21", "half": "over 1e21"}, "with_1e20_defects_per_cm3": {"fall_at_300_K_percent": 0.76, "added_thermal_resistivity_at_300_K_m_K_per_kW": 0.3, "conductivity_at_300_K_with_part_of_the_scattering_W_per_m_K": {"the change of mass alone": 25.4, "the change of the bonds alone": 25.4}, "other_conductivities_W_per_m_K": {"across c, at 300 K": {"pure": 28.7, "with_defects": 28.4}, "along c, at 300 K": {"pure": 19.1, "with_defects": 19.0}, "at 200 K": {"pure": 44.8, "with_defects": 44.2}, "at 400 K": {"pure": 17.8, "with_defects": 17.7}, "at 600 K": {"pure": 11.0, "with_defects": 11.0}, "with boundaries that limit free paths to 20 nm, at 300 K": {"pure": 5.88, "with_defects": 5.82}, "with boundaries that limit free paths to 100 nm, at 300 K": {"pure": 10.7, "with_defects": 10.5}, "with boundaries that limit free paths to 1000 nm, at 300 K": {"pure": 17.4, "with_defects": 17.2}}, "below_which_half_of_the_heat_is_carried_by_relaxation_times_at_300_K": {"frequency_THz": {"pure": 1.7}, "free_path_nm": {"pure": 180}}, "mean_scattering_rates_of_phonons_at_300_K_per_ns": {"0.5 THz": {"by_the_defects": 0.00024, "by_their_mass_alone": 4.9e-05, "by_their_bonds_alone": 0.00019, "in_the_pure_crystal": 1.7}, "1 THz": {"by_the_defects": 0.005, "by_their_mass_alone": 0.00084, "by_their_bonds_alone": 0.0039, "in_the_pure_crystal": 8.2}, "1.5 THz": {"by_the_defects": 0.034, "by_their_mass_alone": 0.005, "by_their_bonds_alone": 0.025, "in_the_pure_crystal": 20}, "2 THz": {"by_the_defects": 0.11, "by_their_mass_alone": 0.019, "by_their_bonds_alone": 0.081, "in_the_pure_crystal": 35}, "3 THz": {"by_the_defects": 3.0, "by_their_mass_alone": 0.22, "by_their_bonds_alone": 2.1, "in_the_pure_crystal": 120}, "4 THz": {"by_the_defects": 3.7, "by_their_mass_alone": 1.1, "by_their_bonds_alone": 1.6, "in_the_pure_crystal": 170}}}, "lowest_resonance": "none up to 6.1 THz, below which over 90% of the pure crystal's heat is carried", "the_guest's_neighbours": [{"to": "3 O", "distance_Å": 2.0, "stretching_constant_eV_per_Å2": 5.5}, {"to": "1 O", "distance_Å": 2.01, "stretching_constant_eV_per_Å2": 4.4}, {"to": "1 O", "distance_Å": 2.41, "stretching_constant_eV_per_Å2": -1.0}], "Zn's_neighbours_in_the_pure_crystal": [{"to": "1 O", "distance_Å": 1.98, "stretching_constant_eV_per_Å2": 5.2}, {"to": "3 O", "distance_Å": 2.0, "stretching_constant_eV_per_Å2": 4.9}, {"to": "1 O", "distance_Å": 2.54, "stretching_constant_eV_per_Å2": -0.8}], "principal_stiffnesses_against_moving_that_atom_alone_eV_per_Å2": {"Co": [10.8, 12.5, 12.5], "Zn in the pure crystal": [10.7, 10.7, 10.9]}}, "PBEsol": {"mean_conductivity_at_300_K_W_per_m_K": {"pure": 23.3, "1e17 per cm³": 23.3, "1e18 per cm³": 23.3, "1e19 per cm³": 23.3, "1e20 per cm³": 23.0, "1e21 per cm³": 21.1}, "defects_per_cm3_that_lower_it_by": {"a tenth": "over 1e21", "half": "over 1e21"}, "with_1e20_defects_per_cm3": {"fall_at_300_K_percent": 1.3, "added_thermal_resistivity_at_300_K_m_K_per_kW": 0.57, "conductivity_at_300_K_with_part_of_the_scattering_W_per_m_K": {"the change of mass alone": 23.3, "the change of the bonds alone": 23.1}, "other_conductivities_W_per_m_K": {"across c, at 300 K": {"pure": 26.2, "with_defects": 25.8}, "along c, at 300 K": {"pure": 17.5, "with_defects": 17.4}, "at 200 K": {"pure": 41.0, "with_defects": 40.1}, "at 400 K": {"pure": 16.3, "with_defects": 16.1}, "at 600 K": {"pure": 10.2, "with_defects": 10.1}, "with boundaries that limit free paths to 20 nm, at 300 K": {"pure": 5.48, "with_defects": 5.4}, "with boundaries that limit free paths to 100 nm, at 300 K": {"pure": 9.81, "with_defects": 9.63}, "with boundaries that limit free paths to 1000 nm, at 300 K": {"pure": 16.0, "with_defects": 15.8}}, "below_which_half_of_the_heat_is_carried_by_relaxation_times_at_300_K": {"frequency_THz": {"pure": 1.6}, "free_path_nm": {"pure": 190}}, "mean_scattering_rates_of_phonons_at_300_K_per_ns": {"0.5 THz": {"by_the_defects": 0.00062, "by_their_mass_alone": 5.7e-05, "by_their_bonds_alone": 0.00056, "in_the_pure_crystal": 1.9}, "1 THz": {"by_the_defects": 0.012, "by_their_mass_alone": 0.001, "by_their_bonds_alone": 0.011, "in_the_pure_crystal": 8.4}, "1.5 THz": {"by_the_defects": 0.088, "by_their_mass_alone": 0.0061, "by_their_bonds_alone": 0.075, "in_the_pure_crystal": 22}, "2 THz": {"by_the_defects": 0.33, "by_their_mass_alone": 0.026, "by_their_bonds_alone": 0.28, "in_the_pure_crystal": 40}, "3 THz": {"by_the_defects": 6.8, "by_their_mass_alone": 0.4, "by_their_bonds_alone": 5.5, "in_the_pure_crystal": 120}, "4 THz": {"by_the_defects": 7.6, "by_their_mass_alone": 1.5, "by_their_bonds_alone": 5.3, "in_the_pure_crystal": 190}}}, "lowest_resonance": "none up to 5.8 THz, below which over 90% of the pure crystal's heat is carried", "the_guest's_neighbours": [{"to": "3 O", "distance_Å": 1.98, "stretching_constant_eV_per_Å2": 5.2}, {"to": "1 O", "distance_Å": 2.0, "stretching_constant_eV_per_Å2": 3.8}, {"to": "1 O", "distance_Å": 2.35, "stretching_constant_eV_per_Å2": -0.7}], "Zn's_neighbours_in_the_pure_crystal": [{"to": "1 O", "distance_Å": 1.97, "stretching_constant_eV_per_Å2": 5.4}, {"to": "3 O", "distance_Å": 2.0, "stretching_constant_eV_per_Å2": 4.7}, {"to": "1 O", "distance_Å": 2.52, "stretching_constant_eV_per_Å2": -0.7}], "principal_stiffnesses_against_moving_that_atom_alone_eV_per_Å2": {"Co": [9.7, 11.5, 11.5], "Zn in the pure crystal": [10.0, 10.0, 10.5]}}}, "agreement": "At 300 K, 1e20 of these defects per cm³ lower the mean conductivity by 0.9% in r²SCAN, 0.76% in HSE06 and 1.3% in PBEsol. So the methods roughly agree on the added resistivity, whose largest value is 1.88 times the smallest. Beside that of the Zn that it replaces, the guest's mean stiffness is 9% higher in r²SCAN, 11% higher in HSE06 and 7% higher in PBEsol. In every method the change of the bonds alone scatters more than that of mass. None of them has a resonance in the range that was searched.", "structure": {"host": {"cell_in_Å": {"r²SCAN": {"a": 3.317, "c": 25.809}, "HSE06": {"a": 3.313, "c": 25.837}, "PBEsol": {"a": 3.317, "c": 25.791}}, "sites_in_r²SCAN": [["Zn", "3a", 0.0, 0.0, -0.0004], ["In", "3a", 0.0, 0.0, 0.2153], ["Ga", "3a", 0.0, 0.0, 0.4313], ["O", "3a", 0.0, 0.0, 0.0973], ["O", "3a", 0.0, 0.0, 0.3548], ["O", "3a", 0.0, 0.0, 0.507], ["O", "3a", 0.0, 0.0, 0.9232]], "starting_structure": "a calculated one from the Materials Project"}, "the_guest's_place_in_r²SCAN_as_fractions_of_the_cell": [0.0, 0.0, 0.002], "nearby_atoms_in_r²SCAN_in_Å_from_the_guest_with_x_along_a_and_y_in_the_plane_of_a_and_b": [["Co", 0.0, 0.0, 0.0], ["O", 0.0, 0.0, -2.0], ["O", -1.68, -0.97, 0.5], ["O", 0.0, 1.94, 0.5], ["O", 1.68, -0.97, 0.5], ["O", 0.0, 0.0, 2.38], ["Ga", -1.66, -0.96, 2.47], ["Ga", 0.0, 1.92, 2.47], ["Ga", 1.66, -0.96, 2.47], ["Zn", 1.66, -2.88, -0.06], ["Zn", 1.66, 2.88, -0.06], ["Zn", -1.66, 2.88, -0.06], ["Zn", 3.32, 0.0, -0.06], ["Zn", -3.32, 0.0, -0.06], ["Zn", -1.66, -2.88, -0.06]]}, "notes": {"on all the methods": ["These values are for this defect alone, spread at random, with no clusters or precipitates. The higher concentrations may be far more than the crystal can dissolve.", "Scattering by the defect's spin, or by its hopping between equivalent distortions, is left out.", "Spin–orbit coupling is left out.", "In r²SCAN, the added resistivity at 1e20 per cm³ changes by 0.18% without the finest mesh of wavevectors, by relaxation times, and by 7.7% if the second neighbours' own force constants come from the strain alone.", "The real material's atoms are disordered, which scatters phonons strongly. This ordered model conducts much better, so a defect lowers its conductivity by a larger share.", "The pure crystal's own force constants and scattering rates were calculated once beforehand, in 1,491 core-hours, which the runs below leave out."], "on PBEsol": ["Its highest filled level lies only 0.30 eV below the lowest empty one of that spin. The force constants are sensitive to that gap, and phonons may also scatter by exciting the electrons, which is left out."]}, "run_times": ["r²SCAN relaxation in VASP (63 atoms): 1,477 s on 16 vCPUs (Intel Xeon).", "r²SCAN force constants in VASP, 3 runs (63 atoms): 2,547 to 5,376 s each on 16 vCPUs (AMD EPYC, Intel Xeon).", "the change in the force constants, and the supercell's stability, 4 runs: 1 to 2 s each on 4 vCPUs (AMD EPYC, Intel Xeon).", "r²SCAN relaxation in VASP (175 atoms): 3,653 s on 32 vCPUs (AMD EPYC).", "r²SCAN force constants in VASP, 4 runs (175 atoms): 5,776 to 7,522 s each on 32 vCPUs (AMD EPYC, Intel Xeon).", "the T-matrix, and the Boltzmann equation in phono3py, 3 runs: 215 to 302 s each on 16 vCPUs (AMD EPYC, Intel Xeon).", "the scattering's phase shifts, for any resonances, 3 runs: 61 to 91 s each on 16 vCPUs (AMD EPYC).", "HSE06 relaxation in VASP (63 atoms): 1,303 s on 32 vCPUs (Intel Xeon).", "HSE06 single point, with the orbitals' phases, in VASP (63 atoms): 576 s on 32 vCPUs (Intel Xeon).", "HSE06 force constants in VASP, 4 runs (63 atoms): 2,546 to 4,809 s each on 32 vCPUs (AMD EPYC, Intel Xeon).", "PBEsol relaxation in VASP (63 atoms): 521 s on 16 vCPUs (Intel Xeon).", "PBEsol force constants in VASP (63 atoms): 2,448 s on 16 vCPUs (Intel Xeon)."]}